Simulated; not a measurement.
{"formula": "KRhO2", "space_group": "P6_3/mmc", "property": "spin–orbit splittings at the band edges", "method": {"name": "r²SCAN with spin–orbit coupling", "program": "dft", "known_error": "In our tests on 11 semiconductors with no atom heavier than tellurium, r²SCAN's split-off energies were typically 5% under the measured ones (in Carrier and Wei, arXiv:cond-mat/0403409), while its gaps are usually too narrow, and its spin splittings have had only one test against measurement (Sakano et al., arXiv:1205.3005)."}, "notes": ["The bands, and so the gap, were made self-consistent with spin–orbit coupling, with no atom moved.", "The crystal has an inversion, which with time reversal keeps every level twofold, so no band's spins are split.", "Coordinates of k are in the reciprocal axes of the conventional cell.", "The remaining notes are on the crystal's structure and ground state.", "In our tests on compounds of Rh, Ir, Pd, Pt or Au with oxygen or a halogen, the gap in r²SCAN was typically 30 to 50% narrower than HSE06's, which may itself be too wide."], "values": {"r²SCAN_gap_without_the_coupling_eV": 1.75, "r²SCAN_gap_with_the_coupling_eV": 1.75, "valence_top_at": "near k = (0.11, 0, 0)", "conduction_bottom_at": "near k = (0.3, 0, 0)", "valence_spin_splitting_meV": 0, "valence_spin_splitting_coefficient_α_eV_Å": 0, "conduction_spin_splitting_meV": 0, "conduction_spin_splitting_coefficient_α_eV_Å": 0}, "structure": {"cell": {"a": 3.191, "c": 11.394}, "sites": [["K", "2c", "1/3", "2/3", 0.25], ["Rh", "2a", 0, 0, 0], ["O", "4f", "1/3", "2/3", 0.5851]], "relaxed_in": "r²SCAN", "starting_structure": "a calculated one from the Open Quantum Materials Database"}, "ground_state": {"method": "r²SCAN", "program": "dft", "energy_above_hull_meV_per_atom": 0, "magnetic_order": "none"}, "notes_on_the_results": {"notes": ["Without the coupling, neither edge is a threefold level that lies clear of the other bands, so no split-off energy is given."]}, "run_times": {"this_property": ["r²SCAN+SOC single point with band energies (8 atoms, 98 k-points, with a search for the band edges over many further k-points): 6 s on 16 vCPUs (Intel Xeon)."]}}